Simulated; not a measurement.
{"film": "amorphous In–Ga–Zn oxide (In:Ga:Zn = 1:3:6)", "defect": "one added O", "series": "Added O atoms in amorphous In–Ga–Zn oxide (In:Ga:Zn = 1:3:6), from site to site", "method": "Plane-wave PAW DFT in our DFT code, at the one k-point (¼, ¼, ¼) and at the film's own fixed lattice. r²SCAN found the structures, with the middle of a smooth cutoff at 330 eV in the searches and then at 540 eV. HSE06, DD-PBE0 and HISS are single points at those structures, at 510 eV. DD-PBE0 has 1/ε∞ = 0.288 of exact exchange, by the film's calculated ε∞, and HISS is a double range-separated hybrid. An even number of electrons was relaxed without spin, and then tested for a lower magnetic state in r²SCAN, but in the hybrids only at a peroxide's saddles with a narrow gap. \"HSE06, relaxed\" is no single point, but has each structure converged again in HSE06. At each charge DFT relaxed starting structures about the site. Where a first round of those gave a form of the wanted sort, with an even number of electrons, a learned potential proposed more. The lowest form of that sort was taken, which needn't be the lowest in the cell. Where hops were searched, it then settled, step by step, into any lower minimum that it reaches with its charge kept, either over less than 0.2 eV or, if that minimum is no hop away, by a way no higher than its lowest hop. The film wasn't annealed about it. At −2 the added O is an oxide ion like the rest, and is taken to be the one that is left over when all O are matched to the perfect film's sites by the least movement. At 0 two O are bonded, as a peroxide. The first starts lay within about 3.5 Å of the chosen O, and were followed wherever they relaxed to. The charge −1, which has one hole within 4.2 Å of the added O, was searched from their forms. A single hole counts as trapped if two atoms have at least 0.45 of its spin in r²SCAN, by Hirshfeld's moments. r²SCAN tends to spread a hole, and to distort the film too little about it. It may find none where a hybrid would, and the hybrids' single points may bind one too weakly. That, or a missed form, would make the correlation energy U too low. So a hole was also relaxed in HSE06 directly, with the metals pushed back from one O near the defect, and the spin set there. It began from r²SCAN's lowest minimum, or from the form with no hole, and r²SCAN's starts may include its result. In \"HSE06, relaxed\", levels and comparisons between sites take the lower of the two forms, unless that hole went over 4.2 Å away. Where it's over 0.1 eV the lower, those comparisons leave out the other methods' values that involve this charge, as a film's means always do. They leave out those values in every method where HSE06's hole didn't stay at the defect, and r²SCAN's lies over 0.2 eV above one that spread or went elsewhere. A formation energy has the Fermi level at the same method's conduction edge, counts O from ½O₂ at rest, and has Kumagai and Oba's correction for a charge's images. A level (q/q′) is the Fermi level at which those charges' lowest forms tie. Unless they say otherwise, levels are counted from the same method's conduction edge in the perfect cell, with its atoms at rest, so a positive one is in the band. The valence edge is that cell's highest filled level, and a level under it means that the holes would rather be in the band. Two charges' forms may lie at different places, and what is calculated from both then includes the energy of that move. The edges are from a 2×2×2 mesh through Γ. Electrons that spread over more than a quarter of the atoms are the band's, and give no value. Atoms' charges and spins, lengths and harmonic wavenumbers are r²SCAN's, the last with all but the defect's own atoms held. A free energy adds the ideal gases, those atoms' modes and an O₂'s spin states, less the chosen O's three modes for each O of the film that those atoms include or replace, and no other change in the film's vibrations or edges. To see whether the glass itself had relaxed, each of r²SCAN's forms was undone and relaxed, which can miss a gain. A form one hop away wasn't, and may include one. It's the end of a hop that was recorded, and others may end lower. In, Ga and Zn count as bonded to O, F or N within 2.65, 2.35 and 2.5 Å, and to Cl within 0.35 more. Two anions are bonded within 2.1 Å, or 2.3 with Cl. A metal's count of O leaves out an added O₂. Its bond to O is broken or made if it passes that length by 0.15 Å on both sides. Coordinates are in Å from the middle of the defect's anions, or from the O that has most of a lone hole, as are a form's distances to the chosen site and to other forms. The film's change leaves out any atom that is added or taken out, with its bonds.", "film's_making": "The film is modelled by 8 cubic, periodic and stoichiometric cells of 154 atoms, with no surface and no hydrogen of their own. A learned potential cooled each from a melt, at 10 K/ps from 1,900 to 700 K, at no pressure. r²SCAN relaxed the cells to zero pressure, though a cube keeps a shear stress of about 1 GPa, and aged them: it put a vacancy (neutral, and +2) or a proton at each O, or a hydride beside each metal atom, relaxed, undid that and relaxed again, and kept any form that was over 0.04 eV lower with no O–O or metal–metal bond. A wider search can still find lower ones. A sputtered or ALD film isn't made so, and its structure may differ.", "known_errors": "At 30 sites of ten such defects in three compositions, r²SCAN's search was repeated with up to twice the starts and other random shakes. Of their 55 forms, 51 kept their energy within 0.05 eV. The other four differed by 0.3 to 0.5 eV (20 to 35% of r²SCAN's mean gap), two each way, so a search can miss a lower form. In cells four times as large, relaxed again in r²SCAN at the lower cutoff and with no new search, 55 formation energies moved by 0.13 eV, and 39 levels by 0.12 (root mean squares; both about 9% of that gap). Those of charged added O, of two holes and of two trapped electrons moved by up to 0.5. At the same structures, 16 r²SCAN levels differed in VASP by 0.04 eV, and 47 formation energies by 0.08 (root mean squares; 3 and 6% of that gap). From each method's conduction edge, 27 two-electron levels of added O, and of N, F or Cl in an O's place, lay on average 0.60 eV higher in r²SCAN than in the RPA with G₀W₀'s edge, and 0.42 higher in HSE06 (20 and 14% of G₀W₀'s gap). DD-PBE0's and HISS's differed from the RPA's by 2 and 4% of it (root mean squares).", "lab_check": "No energy or level of this defect in an amorphous film was compared with a measurement, so those and their trends with composition are unchecked. We found no sound measured energy of a peroxide of In, Ga or Zn. In crystals, the enthalpies of making Li₂O₂, SrO₂ and BaO₂ from their metals' oxides and O₂ were compared with measured ones, at 298 K and with r²SCAN's harmonic modes. HSE06's were too high by 0.29 eV for each added O (a root mean square; 49% of their size), which misses our bar of 0.2 eV, DD-PBE0's by 49%, HISS's by 41% and r²SCAN's by 27%. HSE06's changes between metals were off by 17% of the measured changes, within our bar of 50%. HSE06's gap of amorphous InGaZnO₄ is 21% under measured ones, and DD-PBE0's and HISS's are 8 to 9% over.", "cell": {"atoms": "In7 Ga21 Zn42 O84", "side_Å": 12.48, "film's_density_g/cm³": 5.44}, "site": "cell 8, site 103, an O that was chosen at random, apart from its cell's others", "cell's_gap_eV": {"r²SCAN": 1.4, "HSE06": 2.58, "DD-PBE0": 3.66, "HISS": 3.5, "HSE06, relaxed": 2.62}, "calculated_static_permittivity_in_the_correction": 11.7, "charges": [{"charge": "0", "starting_structures": "45", "it_is": "a peroxide ion", "bonds": ["O–O at 1.494 Å"], "its_anions": [{"atom": "O", "its_metals_(and_how_many_O_each_has)": "Ga at 1.95 Å (4 O), Zn at 2.00 Å (4 O), Zn at 2.23 Å (4 O)", "Bader_charge_e": -0.75}, {"atom": "O", "its_metals_(and_how_many_O_each_has)": "In at 2.31 Å (6 O), In at 2.36 Å (6 O)", "Bader_charge_e": -0.69}], "from_the_chosen_site_Å": 3.47, "film's_change": {"furthest_move": "O by 0.54 Å", "move_over_0.5_Å": "1 O", "bonds_broken": "1 Zn–O", "bonds_made": "2 Zn–O"}, "atoms_within_3.5_Å_xyz": "O 0.45 -0.01 -0.59; O -0.45 0.01 0.59; Zn -0.83 0.85 -1.86; Ga 0.71 -1.88 -1.09; Zn 2.37 0.92 0.05; In 0.07 1.06 2.58; In -2.16 -1.35 1.49; O 2.16 0.79 1.96; O -2.10 1.94 -1.01; O 0.82 -2.90 0.41; O -1.01 2.64 1.53; O -0.87 -2.70 -1.53; O -0.69 -0.95 3.00; Ga -2.52 1.88 0.76; O 1.65 2.70 -0.71; O -3.16 -1.39 -0.35; O 2.12 -1.70 -2.17; O -1.87 -0.38 -2.91", "its_own_atoms'_wavenumbers_cm⁻¹": [831, 484, 414, 332, 253, 188], "formation_energy_eV": {"r²SCAN": 0.95, "HSE06": 1.19, "DD-PBE0": 1.19, "HISS": 1.16, "HSE06, relaxed": 1.18}, "to_add_for_a_free_energy_eV": {"against": "0.2 bar of O₂"}}, {"charge": "−1", "starting_structures": "9, of which 8 spread the hole over many atoms", "its_anions": [{"atom": "O", "its_metals_(and_how_many_O_each_has)": "Ga at 2.08 Å (5 O), In at 2.19 Å (6 O), In at 2.26 Å (6 O), Zn at 2.47 Å (5 O)", "Bader_charge_e": -1.0, "spin": 0.5}], "atoms_with_at_least_0.1_of_the_hole's_spin": [{"atom": "O", "its_metals_(and_how_many_O_each_has)": "Ga at 2.08 Å (5 O), In at 2.19 Å (6 O), In at 2.26 Å (6 O), Zn at 2.47 Å (5 O)", "Bader_charge_e": -1.0, "spin": 0.5, "is_the_defect's_own_atom": true}, {"atom": "O", "its_metals_(and_how_many_O_each_has)": "Ga at 1.85 Å (4 O), Zn at 1.90 Å (5 O), Zn at 1.98 Å (4 O)", "Bader_charge_e": -1.09, "spin": 0.34, "from_the_first_Å": 2.28, "is_the_defect's_own_atom": false}], "from_the_chosen_site_Å": 3.7, "film's_change": {"furthest_move": "O by 0.57 Å", "move_over_0.5_Å": "3 O", "bonds_broken": "1 Zn–O", "bonds_made": "4 Zn–O"}, "atoms_within_3.5_Å_xyz": "O 0.00 0.00 0.00; Ga -1.44 1.50 0.04; In -1.23 -1.59 0.87; In 0.99 0.80 1.87; O 1.67 -0.21 -1.54; Zn 0.16 0.56 -2.40; O -2.20 0.30 1.31; O -0.08 2.46 0.89; O 0.28 -1.23 2.37; O -1.11 1.83 -1.76; O -2.16 -1.82 -1.00; Ga 1.71 -2.04 -1.79; O 3.07 0.51 1.26; Zn 3.26 0.61 -0.69; O 1.75 -3.01 -0.24", "formation_energy_eV": {"r²SCAN": 0.16, "HSE06": 0.4, "DD-PBE0": -0.04, "HISS": 0.08, "HSE06, relaxed": 0.35}, "of_which_the_images'_correction_in_r²SCAN_eV": 0.1, "the_hole_as_it_relaxed_in_HSE06_directly,_with_that_method's_lengths_and_spins": {"its_anions": [{"atom": "O", "its_metals_(and_how_many_O_each_has)": "Ga at 2.10 Å (5 O), In at 2.20 Å (6 O), In at 2.26 Å (6 O)", "spin": 0.57}], "atoms_with_at_least_0.1_of_the_hole's_spin": [{"atom": "O", "its_metals_(and_how_many_O_each_has)": "Ga at 2.10 Å (5 O), In at 2.20 Å (6 O), In at 2.26 Å (6 O)", "spin": 0.57, "is_the_defect's_own_atom": true}, {"atom": "O", "its_metals_(and_how_many_O_each_has)": "Ga at 1.84 Å (4 O), Zn at 1.90 Å (4 O), Zn at 1.98 Å (4 O)", "spin": 0.31, "from_the_first_Å": 2.23, "is_the_defect's_own_atom": false}], "from_the_chosen_site_Å": 3.72, "from_the_other_charges'_forms_Å": {"0": 1.2, "−2": 5.9}, "film's_change": {"furthest_move": "O by 0.57 Å", "move_over_0.5_Å": "1 O", "bonds_broken": "1 Zn–O", "bonds_made": "3 Zn–O"}, "formation_energy_eV": {"HSE06, relaxed": 0.35}}}, {"charge": "−2", "starting_structures": "39", "it_is": "an oxide ion", "its_anions": [{"atom": "O", "its_metals_(and_how_many_O_each_has)": "Ga at 1.85 Å (5 O), Ga at 1.88 Å (5 O), Zn at 1.96 Å (4 O)", "Bader_charge_e": -1.32}], "from_the_chosen_site_Å": 2.83, "film's_change": {"furthest_move": "Zn by 1.55 Å", "move_over_0.5_Å": "2 Zn and 3 O", "bonds_broken": "3 Zn–O", "bonds_made": "1 In–O and 3 Zn–O"}, "atoms_within_3.5_Å_xyz": "O 0.00 0.00 0.00; Ga 1.83 -0.15 0.26; Ga -0.57 -1.74 0.40; Zn -1.66 0.98 0.35; O 1.33 -2.08 -0.12; Zn 0.45 1.50 -1.98; O -2.49 -0.83 0.35; O -1.28 2.01 -1.18; O 1.80 0.65 2.01; O 2.23 1.45 -0.82; O -0.27 -1.75 2.23; O 0.37 -0.32 -2.93; Zn 0.32 2.09 2.23; O -1.59 1.73 2.15; Zn 1.37 -2.08 -2.08", "its_own_atoms'_wavenumbers_cm⁻¹": [686, 546, 269], "formation_energy_eV": {"r²SCAN": -0.93, "HSE06": -1.22, "DD-PBE0": -2.15, "HISS": -2.13, "HSE06, relaxed": -1.26}, "of_which_the_images'_correction_in_r²SCAN_eV": 0.44, "to_add_for_a_free_energy_eV": {"against": "0.2 bar of O₂", "100 °C": 0.4}}], "between_the_charges'_forms_in_r²SCAN_Å": {"0 and −1": 1.2, "0 and −2": 5.5, "−1 and −2": 5.9}, "levels_from_the_conduction_edge_eV": {"(0/−2)": {"r²SCAN": -0.94, "HSE06": -1.21, "DD-PBE0": -1.67, "HISS": -1.65, "HSE06, relaxed": -1.22}, "(0/−1)": {"r²SCAN": -0.8, "HSE06": -0.8, "DD-PBE0": -1.23, "HISS": -1.08, "HSE06, relaxed": -0.84}, "(−1/−2)": {"r²SCAN": -1.09, "HSE06": -1.61, "DD-PBE0": -2.11, "HISS": -2.21, "HSE06, relaxed": -1.6}}, "those_levels_over_the_valence_edge_eV": {"(0/−2)": {"r²SCAN": 0.46, "HSE06": 1.38, "DD-PBE0": 1.99, "HISS": 1.85, "HSE06, relaxed": 1.4}, "(0/−1)": {"r²SCAN": 0.6, "HSE06": 1.78, "DD-PBE0": 2.43, "HISS": 2.42, "HSE06, relaxed": 1.78}, "(−1/−2)": {"r²SCAN": 0.31, "HSE06": 0.97, "DD-PBE0": 1.55, "HISS": 1.28, "HSE06, relaxed": 1.01}}, "correlation_energy_U,_the_second_electron's_level_less_the_first's_eV": {"r²SCAN": -0.29, "HSE06": -0.82, "DD-PBE0": -0.88, "HISS": -1.13, "HSE06, relaxed": -0.77}, "stablest_of_these_charges_at_the_conduction_edge,_before_any_hop": {"r²SCAN": "−2", "HSE06": "−2", "DD-PBE0": "−2", "HISS": "−2", "HSE06, relaxed": "−2"}, "those_methods_agree_on_it": true, "notes": ["At charge −2, the film doesn't go back once the defect is undone, but in r²SCAN stays 0.36 eV over where it began."], "note_on_the_runs": "A run of rough relaxations has up to four, with the time of all and the steps of the longest.", "run_times": ["rough r²SCAN relaxations of a search, in our DFT code, 35 runs (154 to 155 atoms): 162 to 958 s each on 4 vCPUs (AMD EPYC, Intel Xeon).", "relaxations with a learned potential, and not DFT, 2 runs (155 atoms): 5 to 6 s each on one shared H100.", "r²SCAN relaxation and single point, in our DFT code, 6 runs (154 to 155 atoms): 126 to 331 s each on 8 vCPUs (AMD EPYC, Intel Xeon).", "single points in HSE06, DD-PBE0, HISS, with the search for lower states, in our DFT code, 3 runs (155 atoms): 46 to 104 s each on one H100.", "HSE06 relaxation and single point, in our DFT code, 4 runs (155 atoms): 22 to 59 s each on one H100.", "r²SCAN force constants by finite differences, in our DFT code, 3 runs (154 to 155 atoms): 141 to 300 s each on 8 vCPUs (AMD EPYC).", "the molecule O₂ in each method, in our DFT code (2 atoms): 270 s on 8 vCPUs (AMD EPYC).", "rough r²SCAN relaxations of a search, in our DFT code (154 atoms): 61 s on 8 vCPUs (AMD EPYC).", "r²SCAN relaxation and single point, in our DFT code (154 atoms): 11 s on one H200.", "single points in HSE06, DD-PBE0, HISS, with the search for lower states, in our DFT code (154 atoms): 34 s on one H200.", "HSE06 relaxation and single point, in our DFT code (154 atoms): 21 s on one H200.", "single points in r²SCAN, HSE06, DD-PBE0, HISS, with the search for lower states, in our DFT code (154 atoms): 93 s on one H200.", "single points in HSE06, with the search for lower states, in our DFT code (154 atoms): 31 s on one H200."]}